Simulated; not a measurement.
{"formula": "V2C", "space_group": "Pbcn", "property": "lattice thermal conductivity", "of": {"temperature_K": 600}, "method": {"name": "the phonons' Boltzmann equation with three-phonon, four-phonon and isotope scattering but none by electrons, and wave-like tunnelling between branches, on forces from r²SCAN", "program": "The DFT code, phono3py 4.13 and FourPhonon 1.3, with our own scripts for the force constants", "known_error": "In our test on six metals, against the lattice's part in published calculations that have the electrons' scattering, three came within 15% and three were about 2 to 4 times too high, and four carbides and nitrides that we checked for their high values were 4 to 9 times too high."}, "notes": ["The conductivity is a mean over directions, for the perfect lattice as it is at 0 K, whether or not that survives to this temperature.", "The force constants were fitted to the forces in 118 randomly displaced supercells, without the long-range forces of Born charges, which need a gap.", "In r²SCAN the crystal has no gap, or one of under 0.1 eV. Heat that electrons carry, which is most of a good metal's, is left out, and so is their scattering of phonons. In our test, InAs, InSb and black phosphorus, whose calculated gaps are under 0.1 eV, came within 13% of their measured conductivities. Cu, TiC and θ-TaN came within 15% of the lattice's part in published calculations that have that scattering, but W was 4 times as high. Al was about 2 to 3.5 times as high as published even without it. TiN, HfN, TaC and NbC, which were checked for their high values, were 4 to 9 times as high as published lattice parts.", "The strongest bonds set the cubic forces' share, which says little of a loosely held atom.", "The carriers' medians are weighted by the heat that each mode carries, and that of the free path needn't be the product of the other two. These medians follow whichever modes still carry the heat, so more scattering can raise them.", "Branches are counted from the lowest at each wavevector.", "The phonons' mesh has 891 wavevectors, and a listed mode's share of the heat is that of all its equivalent wavevectors together. The modes nearest Γ also stand for the longer waves that the mesh misses, so their shares, and those of the lowest frequencies, depend on the mesh.", "Tunnelling between branches is in the conductivity, and is left out of the shares of the heat and of the medians.", "The grains' walls are taken to scatter every phonon. The values by axis within one grain have the bulk crystal's tunnelling.", "The heat capacity and the diffusivity too are the vibrations' alone.", "The supercells' electrons are smeared by 0.2 eV, which weakens any anomaly that comes from the Fermi surface.", "Wavevectors q are in the reciprocal axes of the conventional cell.", "The remaining notes are on the crystal's structure and ground state.", "A real form can lie above another if it is made at high pressure or temperature. DFT can also misrank two forms, as r²SCAN puts rutile above anatase, and hcp Co above bcc."], "caution": "Some of these results are doubtful; see the notes after them.", "values": {"conductivity_W_per_m_K": 23, "conductivity_by_axis_W_per_m_K": {"a": 23, "b": 20, "c": 25}, "isotopically_pure_conductivity_W_per_m_K": 23, "conductivity_in_100_nm_grains_W_per_m_K": 16, "conductivity_by_axis_within_one_100_nm_grain_W_per_m_K": {"a": 16, "b": 13, "c": 18}, "frequency_below_which_heat_is_carried_in_100_nm_grains_cm-1": {"50%": 164, "90%": 269}, "percent_of_heat_by_the_lowest_three_branches_in_100_nm_grains": 52, "lattice_thermal_diffusivity_mm2_per_s": 6.5, "isochoric_heat_capacity_MJ_per_m3_K": 3.51, "heat_carriers": {"median_free_path_nm": 36, "median_speed_km_per_s": 3.4, "median_lifetime_ps": 13, "percent_of_heat_capacity_that_carries_half_the_heat": 3.3}, "frequency_below_which_heat_is_carried_cm-1": {"50%": 149, "90%": 253}, "percent_of_heat_by_frequency_cm-1": {"0 to 100": 24, "100 to 150": 27, "150 to 200": 24, "200 to 250": 15, "250 to 300": 6, "over 300": 4}, "percent_of_heat_by_branch": {"1": 18, "2": 20, "3": 22, "4": 7, "5": 6, "6": 3, "7 to 36": 23}, "modes_that_carry_the_most_heat": [{"branch": 3, "at": "q = (0, 1/9, 0)", "equivalent_wavevectors": 2, "frequency_cm-1": 55, "speed_km_per_s": 8.4, "lifetime_ps": 40, "percent_of_heat": 1.5}, {"branch": 3, "at": "q = (0, 1/9, 1/9)", "equivalent_wavevectors": 4, "frequency_cm-1": 84, "speed_km_per_s": 8.2, "lifetime_ps": 21, "percent_of_heat": 1.4}, {"branch": 3, "at": "q = (1/11, 1/9, 1/9)", "equivalent_wavevectors": 8, "frequency_cm-1": 100, "speed_km_per_s": 7.8, "lifetime_ps": 13, "percent_of_heat": 1.4}, {"branch": 3, "at": "q = (1/11, 0, 0)", "equivalent_wavevectors": 2, "frequency_cm-1": 58, "speed_km_per_s": 8.5, "lifetime_ps": 35, "percent_of_heat": 1.4}, {"branch": 3, "at": "q = (1/11, 1/9, 0)", "equivalent_wavevectors": 4, "frequency_cm-1": 81, "speed_km_per_s": 8.3, "lifetime_ps": 16, "percent_of_heat": 1.1}, {"branch": 3, "at": "q = (1/11, 0, 1/9)", "equivalent_wavevectors": 4, "frequency_cm-1": 82, "speed_km_per_s": 7.8, "lifetime_ps": 16, "percent_of_heat": 1.0}, {"branch": 3, "at": "q = (1/11, 2/9, 1/9)", "equivalent_wavevectors": 8, "frequency_cm-1": 134, "speed_km_per_s": 7.0, "lifetime_ps": 12, "percent_of_heat": 0.9}, {"branch": 3, "at": "q = (2/11, 1/9, 1/9)", "equivalent_wavevectors": 8, "frequency_cm-1": 134, "speed_km_per_s": 6.8, "lifetime_ps": 13, "percent_of_heat": 0.9}], "heat_capacity_weighted_anharmonic_linewidth_percent_of_frequency": 0.45, "cubic_forces_at_classical_thermal_displacements_percent_of_harmonic": 17, "four_phonon_percent_of_heat_carrying_phonons_scattering": 13, "tunnelling_percent_of_conductivity": 1}, "structure": {"cell": {"a": 4.511, "b": 5.738, "c": 5.002}, "sites": [["V", "8d", 0.2427, 0.1169, 0.0758], ["C", "4c", 0, 0.3746, 0.25]], "relaxed_in": "r²SCAN", "starting_structure": "a measured one from the Crystallography Open Database"}, "ground_state": {"method": "r²SCAN", "program": "dft", "energy_above_hull_meV_per_atom": 9, "magnetic_order": "none"}, "notes_on_the_results": {"notes": ["Its phonons live so long that scattering by electrons, which is left out, may well dominate. So the conductivity may be several times too high, and fall too fast with temperature.", "The conductivity would be 19% higher without four-phonon scattering, and 1% lower in the relaxation-time approximation.", "Our own correction for the longest sound waves, which phono3py's mesh samples poorly, gives 7% of the conductivity.", "By the fitted force constants, the lowest optical mode at Γ is 172 cm⁻¹, with 98% of its kinetic energy on V; and the lowest mode of the waves that double the cell, at q = (0, 1/2, 0), is 122 cm⁻¹, with 94% of its kinetic energy on V.", "A separate calculation of its harmonic spectrum, by frozen waves, found no imaginary mode at its own wavevectors.", "The remaining notes are on the crystal's structure and ground state.", "The crystal lies 9 meV per atom above another structure of this formula, one built by analogy with a form of Nb₂C, in space group Pnma."]}, "run_times": {"this_property": ["Drawing of randomly displaced supercells: 2 s on 4 vCPUs (AMD EPYC).", "r²SCAN single point, 122 runs: from 17 s (36 atoms, 48 k-points) to 1.8 min (60 atoms, 80 k-points) on 16 vCPUs (AMD EPYC), summing to 82 min.", "phono3py and FourPhonon, phonon Boltzmann transport with three-phonon scattering and randomly sampled four-phonon processes, after a fit of force constants to given forces (12 atoms, 891 three-phonon q-points): 3.4 min on 16 vCPUs (Intel Xeon).", "Together these used 23 vCPU-hours."]}}